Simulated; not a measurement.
{"formula": "GaBrCl", "space_group": "C2/m", "property": "band gap", "method": {"name": "HSE06, without phonons or spin–orbit coupling, but for the values that name the coupling", "program": "dft", "known_error": "In our tests on 31 oxides and halides of Zn, Cd, Ga, In, Ge, Sn or Sb, HSE06's gap was nearly always narrower than the measured one, by 0.55 eV on average."}, "notes": ["HSE06's band edges were sought on its k-mesh, at points where the ground state's bands lie at or near their edges, and where its own levels pointed to a narrower gap. So a place that symmetry doesn't fix is usually taken from those bands, and is only rough.", "Coordinates of k are in the reciprocal axes of the conventional cell."], "structure": {"cell": {"a": 9.758, "b": 7.17, "c": 5.089, "beta": 103.28}, "sites": [["Ga", "4i", 0.0701, 0, 0.332], ["Br", "4i", 0.3127, 0, 0.4262], ["Cl", "4g", 0, 0.2276, 0]], "relaxed_in": "r²SCAN+rVV10", "starting_structure": "a calculated one from the Alexandria database"}, "values": {"band_gap_eV": 3.95, "gap_type": "indirect", "valence_top_at": "near k = (0.4, 0.07, −0.39)", "conduction_bottom_at": "near k = (0.52, 0, −0.27)", "least_direct_gap_eV": 3.99, "least_direct_gap_at": "near k = (0.51, 0, −0.31)", "band_gap_with_spin_orbit_eV": 3.93}, "ground_state": {"method": "r²SCAN+rVV10", "program": "dft", "energy_above_hull_meV_per_atom": 13, "band_gap_eV": 3.29, "magnetic_order": "none"}, "notes_on_the_results": {"notes": ["At their nearest, the two edges' k-points lie 0.20 Å⁻¹ apart.", "The gap with spin–orbit coupling is HSE06's, less the 0.02 eV that the coupling takes from the gap in r²SCAN on this structure.", "The remaining notes are on the crystal's structure and ground state.", "The crystal's relaxation began in space group P-1 with 6 atoms in the primitive cell, and ended within 0.03 Å of the higher symmetry of space group C2/m."]}, "run_times": {"this_property": ["HSE06 single point with band energies (6 atoms, 36 k-points, bands at 12 k-points): 14 s on 16 vCPUs (Intel Xeon).", "r²SCAN single point, 2 runs (6 atoms): 6 s (64 k-points) and 14 s (216 k-points) on 4 vCPUs (Intel Xeon).", "r²SCAN single point with band energies (6 atoms, 64 k-points, bands at 196 k-points): 7 s on 16 vCPUs (Intel Xeon).", "r²SCAN single point with band energies, 3 runs (6 atoms, 64 k-points): from 8 s (bands at 15 k-points) to 11 s (bands at 63 k-points) on 4 vCPUs (Intel Xeon), summing to 27 s.", "r²SCAN+SOC single point with band energies (6 atoms, 64 k-points, with a search for the band edges over many further k-points): 12 s on 16 vCPUs (Intel Xeon).", "Together these used 12 vCPU-minutes.", "Of these, the runs added for a study of the band edges with spin–orbit coupling (methods run: r²SCAN, r²SCAN+SOC) used 8.2 vCPU-minutes.", "A calculation may also rest on runs that weren't added for it."]}}